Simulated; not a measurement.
{"formula": "KInS2", "space_group": "C2/c", "property": "relaxed structure and ground state", "method": {"name": "r²SCAN+D3", "program": "dft", "in_general": "The crystal is relaxed with density functional theory in a plane-wave PAW code, using r²SCAN+D3, with spin. That is r²SCAN, a meta-GGA functional, with the D3(BJ) correction for dispersion forces. DFT starts from a learned potential's guess (PET-MAD or PET-OMat) where that lies near the starting structure, and from the starting structure too where the guess goes far. A few collinear magnetic orders are tried wherever a moment survives, and the relaxation keeps the starting symmetry unless such an order lowers it. All this is at 0 K, for perfectly ordered crystals, without zero-point energy, spin–orbit coupling or a Hubbard U. D3 adds an attraction between pairs of atoms, whose strength goes by their elements and their numbers of neighbours. It is used with Becke–Johnson damping and without its three-body term. D4 has one, but its pair terms differ too, since they depend on charges and have other fitted numbers. In the binding between layers, chains or molecules, that difference outweighed the triples in about half of 38 crystals that we compared. For some elements the pairs' strength can change abruptly with the number of neighbours, which put steps of up to 75 meV per atom in the energies of their measured crystals as we scaled the cells. Such steps turned up with Cr, Mn, Fe, Co, Ni, Ge, Mo, Tc, Ru, Pd, In, Sn, W, Re, Tl and Pb, though seldom with some of them."}, "notes": ["The dispersion term of r²SCAN+D3 can change abruptly with an atom's number of neighbours. As we scaled measured crystals' cells, this put steps of up to 5 meV per atom in the energies of some with In. We didn't check this crystal or its elements' references for such a step. One could make its cell and energy wrong."], "values": {"volume_Å3_per_atom": 27.7, "density_g_per_cm3": 3.27, "formation_energy_eV_per_atom": -1.18, "band_gap_eV": 2.71, "least_direct_gap_eV": 2.71, "magnetic_order": "none"}, "structure": {"cell": {"a": 10.994, "b": 10.992, "c": 14.983, "beta": 101.72}, "sites": [["K", "8f", 0.041, 0.1966, 0.3818], ["K", "8f", 0.2086, 0.4508, 0.1193], ["In", "8f", 0.0992, 0.1828, 0.6548], ["In", "8f", 0.1497, 0.431, 0.848], ["S", "4e", 0, 0.4337, 0.25], ["S", "4e", 0, 0.9532, 0.25], ["S", "8f", 0.0442, 0.3147, 0.9495], ["S", "8f", 0.2009, 0.0629, 0.5522], ["S", "8f", 0.2389, 0.1959, 0.2447]], "relaxed_in": "r²SCAN+D3", "starting_structure": "a measured one from the Crystallography Open Database", "before_relaxation": {"space_group": "C2/c", "cell": {"a": 11.003, "b": 10.995, "c": 15.021, "beta": 100.6}, "sites": [["K", "8f", 0.0342, 0.1874, 0.384], ["K", "8f", 0.2168, 0.4382, 0.1165], ["In", "8f", 0.1004, 0.1885, 0.6552], ["In", "8f", 0.1478, 0.4361, 0.8448], ["S", "4e", 0, 0.4284, 0.25], ["S", "4e", 0, 0.9487, 0.25], ["S", "8f", 0.0485, 0.3129, 0.9464], ["S", "8f", 0.2017, 0.0643, 0.5557], ["S", "8f", 0.2403, 0.1879, 0.2494]]}}, "measured": ["Measured at an unlisted temperature: a = 11.003 Å, b = 10.995 Å, c = 15.021 Å and β = 100.60° (Eisenmann and Hofmann, Zeitschrift für Kristallographie 195, 318, 1991; COD 8104474). The relaxed volume is 0.8% smaller. In the measured cell, the relaxed fractional coordinates put every atom within 0.18 Å of its measured place."], "notes_on_the_results": {"notes": ["Relaxed KInS₂: space group C2/c, 32 atoms in the primitive cell, 27.70 Å³ per atom, 3.27 g/cm³", "Neighbours: K1 has 7 S (6 at 3.15 to 3.30 and 1 at 3.86 Å) and 3 K (1 at 3.86, 1 at 3.87 and 1 at 3.91 Å) [1 more S at 4.15 Å]. K2 has 7 S at 3.18 to 3.78 Å [1 more S at 4.25 Å]. In1 and In2 have 4 S at 2.45 to 2.47 Å [InS₄ tetrahedron, angles 103 to 115°]. S1, S2 and S5 have 2 In at 2.46 to 2.47 Å (105 to 106° apart) and 4 K at 3.25 to 3.40 Å. S3 and S4 have 2 In at 2.45 to 2.46 Å (104 to 106° apart) and 3 K (2 at 3.15 to 3.19 and 1 at 3.78 to 3.86 Å). The shortest K–In distance is 3.84 Å and In–In 3.86 Å.", "Formation energy: −1.180 eV per atom, from bcc K (space group Im-3m), fcc In (space group Fm-3m, not its usual form) and orthorhombic S₈ (space group Fddd).", "Magnetism: no moments survive from a start with parallel spins.", "Band gap (r²SCAN+D3): 2.71 eV, direct, at Γ."]}, "run_times": {"this_calculation": ["The learned potential PET-MAD, first guess at the structure, which DFT may not use (32 atoms): 13 s on 4 vCPUs (AMD EPYC).", "r²SCAN+D3 single point, 2 runs (32 atoms): 11 s (12 k-points, spin-polarised) and 32 s (48 k-points) on 16 vCPUs.", "r²SCAN+D3 relaxation (32 atoms, 12 k-points, 7 steps): 13 s on 16 vCPUs (AMD EPYC).", "r²SCAN+D3 single point with band energies, 2 runs (32 atoms, 16 k-points): 7 s (bands at 5 k-points) and 18 s (bands at 51 k-points) on 16 vCPUs (AMD EPYC).", "s-dftd3, D3 dispersion energies at several volumes (32 atoms): 1 s on 4 vCPUs (AMD EPYC).", "Together these used 23 vCPU-minutes."]}}